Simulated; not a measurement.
{"formula": "RhAu3Zn6", "space_group": "P2_1/m", "property": "Mössbauer parameters", "of": {"nucleus": "197Au"}, "method": {"name": "r²SCAN", "program": "dft", "known_error": "Those of linear gold(I) were 11 to 38% too small, and those of square-planar gold(III) up to 1.9 mm/s off, most of all where the measured one is near zero."}, "notes": ["Spin–orbit coupling is left out, which can move the gradients at and beside Au. In our tests it moved some heavy elements' by next to nothing, and Bi's in Bi₂Se₃ by over half.", "Where the asymmetry is near 1, the signs and Vzz's axis say little.", "The line was fitted to shifts from −1.47 to +2.45 mm/s, so one outside that range may be further off."], "caution": "Some of these results are doubtful; see the notes after them.", "values": {"sites": {"Au1": {"isomer_shift_mm_per_s": null, "quadrupole_splitting_mm_per_s": 0.74, "Vzz_1e21_V_per_m2": 6.92, "asymmetry": 0.09, "Vzz_axis": "towards a neighbouring Zn"}, "Au2": {"isomer_shift_mm_per_s": null, "quadrupole_splitting_mm_per_s": 1.16, "Vzz_1e21_V_per_m2": 10.9, "asymmetry": 0.21, "Vzz_axis": "at 51° to its shortest bond (to Zn)"}, "Au3": {"isomer_shift_mm_per_s": null, "quadrupole_splitting_mm_per_s": 0.24, "Vzz_1e21_V_per_m2": 1.94, "asymmetry": 0.99}}}, "structure": {"cell": {"a": 8.058, "b": 4.105, "c": 9.144, "beta": 98.03}, "sites": [["Rh", "2e", 0.0509, 0.25, 0.3796], ["Au", "2e", 0.2478, 0.25, 0.0222], ["Au", "2e", 0.4545, 0.25, 0.5996], ["Au", "2e", 0.6625, 0.25, 0.2084], ["Zn", "2e", 0.1396, 0.25, 0.6731], ["Zn", "2e", 0.3485, 0.25, 0.3084], ["Zn", "2e", 0.5405, 0.25, 0.902], ["Zn", "2e", 0.7763, 0.25, 0.5049], ["Zn", "2e", 0.8622, 0.25, 0.7928], ["Zn", "2e", 0.9443, 0.25, 0.0974]], "relaxed_in": "r²SCAN", "starting_structure": "a calculated one from the Alexandria database"}, "ground_state": {"method": "r²SCAN", "program": "dft", "energy_above_hull_meV_per_atom": 44, "magnetic_order": "none"}, "notes_on_the_results": {"notes": ["The parameters are for atoms at rest. Velocities are for the γ ray of 77.3 keV. The splitting has the sign of eQVzz, for the ground level's tabulated quadrupole moment Q of +547 mb (Stone, IAEA, INDC(NDS)-0833, 2021). A site's number counts its element's sites in the structure's order.", "At Au1 the isomer shift comes out as +3.15 mm/s.", "At Au1, a coarser mesh of k-points changes the quadrupole splitting by 0.08 mm/s.", "At Au2 the isomer shift comes out as +2.02 mm/s.", "At Au3 the isomer shift comes out as +1.62 mm/s.", "At Au3, a coarser mesh of k-points changes the quadrupole splitting by 0.05 mm/s.", "At Au3 the asymmetry is so near 1 that the quadrupole splitting and Vzz have no sign.", "By Löwdin's projections in the DFT code, Au1's d orbitals hold 9.78 electrons, and dxy + dx²−y² − (dxz + dyz)/2 − dz² is −0.02, with z along the axis of Vzz; Au2's d orbitals hold 9.78 electrons, and dxy + dx²−y² − (dxz + dyz)/2 − dz² is −0.01, with z along the axis of Vzz; Au3's d orbitals hold 9.79 electrons, and dxy + dx²−y² − (dxz + dyz)/2 − dz² is 0.00, with z along the axis of Vzz. These counts move charge from anions to cations, so they compare only between sites with like neighbours, and to about 0.03 electron. A positive imbalance makes Vzz more positive, but uneven p orbitals, which aren't counted, often outweigh it.", "The isomer shift is against a source in Pt, from the density at the nucleus by a straight line that is fitted to the measured shifts of 12 sites. It misses those by nearly a fifth of their range, so the shift isn't given as a value.", "The remaining notes are on the crystal's structure and ground state.", "Started from a learned potential's guess instead, DFT relaxes the crystal into another form, with space group P2_1/m and 14.85 Å³ per atom, which is 13 meV per atom lower, and which the energy above the hull doesn't count."]}, "run_times": {"this_property": ["r²SCAN single point with electric field gradients (20 atoms, 616 k-points): 91 s on 16 vCPUs (Intel Xeon).", "r²SCAN single point with electric field gradients on a coarser k-mesh as a check (20 atoms, 294 k-points): 2.4 min on 4 vCPUs (Intel Xeon).", "r²SCAN single point (20 atoms, 320 k-points): 59 s on 16 vCPUs (Intel Xeon).", "Together these used 49 vCPU-minutes."]}}